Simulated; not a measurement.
{"formula": "TiW7", "space_group": "P4/mmm", "property": "shifts of the vibrations at Γ with pressure", "method": {"name": "harmonic modes at Γ, from force constants by perturbation theory in r²SCAN, in cells with 2% less and more volume, with the shape and atoms relaxed", "program": "The DFT code, with our own scripts for the modes and their slopes", "known_error": "In our only test on a metal, Sb, the slope was nearly twice the measured one, while in 14 insulators without moments, half of 62 measured slopes, all under 10 cm⁻¹ per GPa, were met within 0.4."}, "notes": ["A Grüneisen parameter is −d ln ν/d ln V, and a slope is that times the frequency over the bulk modulus, both at zero pressure and 0 K.", "In our tests, two codes' Grüneisen parameters differed by up to 0.15 for lines above 170 cm⁻¹, and mostly by up to 0.4 for those from 90 to 150, and none under 90 was compared. For a line near 90 cm⁻¹ that pressure softens fast, they were −5.9 and −4.4.", "In our tests on 20 non-magnetic metals in r²SCAN, 1.5 times the k-points along each axis changed the highest line's Grüneisen parameter by 3% or less in 18, and by 10 and 14% in the other two.", "The k-points can move a metal's low modes far: in our tests a denser mesh raised one by half in one metal, and made a large imaginary one real in another.", "The values leave out spin–orbit coupling."], "caution": "Some of these results are doubtful; see the notes after them.", "values": {"highest_mode_slope_cm-1_per_GPa": 1.6, "highest_mode_gruneisen_parameter": 1.49, "least_gruneisen_parameter_of_modes_from_50_cm-1": 1.2, "modes": [{"frequency_cm-1": 134, "symmetry": "Eg", "allowed_in": "Raman", "gruneisen_parameter": 1.5, "slope_cm-1_per_GPa": 0.7, "kinetic_energy_and_motion": "W 100%"}, {"frequency_cm-1": 134, "symmetry": "Eu", "allowed_in": "infrared", "gruneisen_parameter": 1.7, "slope_cm-1_per_GPa": 0.8, "kinetic_energy_and_motion": "W 97%"}, {"frequency_cm-1": 156, "symmetry": "Eu", "allowed_in": "infrared", "gruneisen_parameter": 1.2, "slope_cm-1_per_GPa": 0.6, "kinetic_energy_and_motion": "W 97%"}, {"frequency_cm-1": 157, "symmetry": "B2u", "allowed_in": "neither Raman nor infrared", "gruneisen_parameter": 1.6, "slope_cm-1_per_GPa": 0.9, "kinetic_energy_and_motion": "W 100%"}, {"frequency_cm-1": 161, "symmetry": "A2u", "allowed_in": "infrared", "gruneisen_parameter": 1.8, "slope_cm-1_per_GPa": 1.0, "kinetic_energy_and_motion": "W 98%"}, {"frequency_cm-1": 178, "symmetry": "Eg", "allowed_in": "Raman", "gruneisen_parameter": 1.64, "slope_cm-1_per_GPa": 1.0, "kinetic_energy_and_motion": "W 100%"}, {"frequency_cm-1": 180, "symmetry": "B1g", "allowed_in": "Raman", "gruneisen_parameter": 1.69, "slope_cm-1_per_GPa": 1.0, "kinetic_energy_and_motion": "W 100%"}, {"frequency_cm-1": 191, "symmetry": "A2u", "allowed_in": "infrared", "gruneisen_parameter": 1.81, "slope_cm-1_per_GPa": 1.2, "kinetic_energy_and_motion": "W 99%"}, {"frequency_cm-1": 192, "symmetry": "Eu", "allowed_in": "infrared", "gruneisen_parameter": 1.79, "slope_cm-1_per_GPa": 1.2, "kinetic_energy_and_motion": "W 98%"}, {"frequency_cm-1": 202, "symmetry": "A1g", "allowed_in": "Raman", "gruneisen_parameter": 1.44, "slope_cm-1_per_GPa": 1.0, "kinetic_energy_and_motion": "W 100%"}, {"frequency_cm-1": 206, "symmetry": "A2u", "allowed_in": "infrared", "gruneisen_parameter": 1.41, "slope_cm-1_per_GPa": 1.0, "kinetic_energy_and_motion": "W 100%"}, {"frequency_cm-1": 207, "symmetry": "Eu", "allowed_in": "infrared", "gruneisen_parameter": 2.19, "slope_cm-1_per_GPa": 1.6, "kinetic_energy_and_motion": "W 100%"}, {"frequency_cm-1": 300, "symmetry": "Eu", "allowed_in": "infrared", "gruneisen_parameter": 1.56, "slope_cm-1_per_GPa": 1.6, "kinetic_energy_and_motion": "Ti 88%"}, {"frequency_cm-1": 312, "symmetry": "A2u", "allowed_in": "infrared", "gruneisen_parameter": 1.49, "slope_cm-1_per_GPa": 1.6, "kinetic_energy_and_motion": "Ti 93%"}], "bulk_modulus_GPa": 291, "percent_change_of_axes_for_1_percent_of_volume": {"a": 0.33, "c": 0.34}}, "structure": {"cell": {"a": 4.474, "c": 6.326}, "sites": [["Ti", "1a", 0, 0, 0], ["W", "1b", 0, 0, 0.5], ["W", "1c", 0.5, 0.5, 0], ["W", "1d", 0.5, 0.5, 0.5], ["W", "4i", 0, 0.5, 0.2507]], "relaxed_in": "r²SCAN", "starting_structure": "a calculated one from the Open Quantum Materials Database"}, "ground_state": {"method": "r²SCAN", "program": "dft", "energy_above_hull_meV_per_atom": 0, "magnetic_order": "none"}, "notes_on_the_results": {"notes": ["If it's really a metal, free electrons largely hide the infrared lines.", "A separate calculation of its harmonic spectrum, by frozen waves, found no imaginary mode at its own wavevectors."]}, "run_times": {"this_property": ["r²SCAN relaxation in a fixed cell, 5 runs (8 atoms, 720 k-points): from 7 s (2 steps) to 12 s (3 steps) on 16 vCPUs (AMD EPYC), summing to 45 s.", "r²SCAN DFPT Γ-point phonons with their ground state, 3 runs (8 atoms, 720 k-points): 7.5 to 9.3 min each on 16 vCPUs (AMD EPYC), summing to 26 min.", "Together these used 7.1 vCPU-hours."]}}